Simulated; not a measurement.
{"formula": "HfTi2NiPd3As4", "space_group": "Pm", "property": "electric field gradients and quadrupole couplings", "method": {"name": "r²SCAN", "program": "our DFT code", "known_error": "In our tests on 74 crystals, 83 quadrupole couplings of various elements lay typically 10% from the measured ones, and within 25% four times in five, though small ones can be far off."}, "notes": ["The gradients are for atoms at rest. Vzz is the tensor's principal value of largest size. A coupling is the size of eQVzz/h, for the isotope's tabulated quadrupole moment Q (Stone, IAEA, INDC(NDS)-0833, 2021). A site's number counts its element's sites in the structure's order.", "Spin–orbit coupling is left out, which can move the gradients at and beside Hf. In our tests it moved some heavy elements' by next to nothing, and Bi's in Bi₂Se₃ by over half.", "The gradient at Ni is less sure than the known error says. In our repeats of gradients over 0.3 × 10²¹ V/m² that passed our other checks, our DFT code's and VASP's sizes differed by over a quarter at 17 of 48 sites of Ni and 12 of 44 of Ir, against 4% of all others."], "caution": "Some of these results are doubtful; see the notes after them.", "structure": {"cell": {"a": 6.348, "b": 3.791, "c": 7.567, "beta": 91.79}, "sites": [["Hf", "1a", 0, 0, 0], ["Ti", "1b", 0.0798, 0.5, 0.3756], ["Ti", "1b", 0.5718, 0.5, 0.4933], ["Ni", "1a", 0.3912, 0, 0.249], ["Pd", "1a", 0.9015, 0, 0.6282], ["Pd", "1b", 0.185, 0.5, 0.7565], ["Pd", "1b", 0.6828, 0.5, 0.1166], ["As", "1a", 0.3057, 0, 0.5505], ["As", "1a", 0.784, 0, 0.3161], ["As", "1b", 0.2882, 0.5, 0.0835], ["As", "1b", 0.7465, 0.5, 0.7982]], "relaxed_in": "r²SCAN", "starting_structure": "a calculated one from the Open Quantum Materials Database"}, "values": {"sites": {"Hf": {"Vzz_1e21_V_per_m2": -9.35, "asymmetry": 0.98, "isotope": "177Hf", "quadrupole_coupling_size_MHz": 762, "highest_NQR_line_MHz": 146}, "Ti1": {"Vzz_1e21_V_per_m2": -1.39, "asymmetry": 0.24, "isotope": "49Ti", "quadrupole_coupling_size_MHz": 8.29, "highest_NQR_line_MHz": 1.77}, "Ti2": {"Vzz_1e21_V_per_m2": -1.28, "asymmetry": 0.1, "isotope": "49Ti", "quadrupole_coupling_size_MHz": 7.65, "highest_NQR_line_MHz": 1.64}, "Ni": {"Vzz_1e21_V_per_m2": 1.05, "asymmetry": 0.06, "isotope": "61Ni", "quadrupole_coupling_size_MHz": 4.11, "highest_NQR_line_MHz": 2.06}, "Pd1": {"Vzz_1e21_V_per_m2": null}, "Pd2": {"Vzz_1e21_V_per_m2": null}, "Pd3": {"Vzz_1e21_V_per_m2": null}, "As1": {"Vzz_1e21_V_per_m2": 8.98, "asymmetry": 0.02, "Vzz_axis": "at 13° to its shortest bond (to Ni)", "isotope": "75As", "quadrupole_coupling_size_MHz": 67.5, "highest_NQR_line_MHz": 33.8}, "As2": {"Vzz_1e21_V_per_m2": 4.69, "asymmetry": 0.7, "Vzz_axis": "at 21° to its shortest bond (to Pd)", "isotope": "75As", "quadrupole_coupling_size_MHz": 35.2, "highest_NQR_line_MHz": 19.0}, "As3": {"Vzz_1e21_V_per_m2": -3.65, "asymmetry": 0.26, "Vzz_axis": "along b", "isotope": "75As", "quadrupole_coupling_size_MHz": 27.4, "highest_NQR_line_MHz": 13.9}, "As4": {"Vzz_1e21_V_per_m2": 12.7, "asymmetry": 0.99, "isotope": "75As", "quadrupole_coupling_size_MHz": 95.7, "highest_NQR_line_MHz": 55.1}}}, "ground_state": {"method": "r²SCAN", "program": "our DFT code", "energy_above_hull_meV_per_atom": 19, "magnetic_order": "none"}, "notes_on_the_results": {"notes": ["In 10²¹ V/m², Vzz comes out as +2.56 (asymmetry 0.42) at Pd1, −4.06 (asymmetry 0.09) at Pd2 and −4.36 (asymmetry 0.34) at Pd3. That isn't given as a value, since it's what is left of large parts that cancel, on which our codes have disagreed.", "By Löwdin's projections, As1's p orbital along the axis of Vzz holds 1.24 electrons, and the two across it 1.32 each on average; As2's p orbital along the axis of Vzz holds 1.30 electrons, and the two across it 1.32 each on average; As4's p orbital along the axis of Vzz holds 1.16 electrons, and the two across it 1.28 each on average. These counts move charge from anions to cations, so they compare only between sites with like neighbours, and to about 0.03 electron. In our tests an imbalance of under 0.2 electron followed the gradient poorly.", "At Hf, Ti1, Ti2 and Ni, a coarser mesh of k-points may change the gradient by up to a quarter, or by 0.04 × 10²¹ V/m² where it is small.", "Where the asymmetry is near 1, Vzz's sign and axis say little."]}, "run_times": {"this_property": ["Our DFT code, r²SCAN single point with electric field gradients, 2 runs (11 atoms): 26 s (480 k-points) and 55 s (1,008 k-points) on 16 vCPUs (AMD EPYC).", "Our DFT code, r²SCAN single point (11 atoms, 480 k-points): 37 s on 16 vCPUs (AMD EPYC).", "Together these used 31 vCPU-minutes."]}}